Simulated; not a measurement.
{"formula": "Mg4ZnGa3", "space_group": "P4/mmm", "property": "plasma frequency and Fermi velocity", "method": {"name": "r²SCAN", "program": "The DFT code and BoltzTraP2 26.3.1", "known_error": "In our tests on 28 metals, its plasma frequencies missed the measured ones by 13% in the median and were mostly too high, most of all in the magnets Fe and FeSn, at 1.7 and 2.6 times the measured."}, "notes": ["BoltzTraP2 interpolated the bands from 6090 irreducible k-points. The sums over the Fermi surface are at 300 K, without spin–orbit coupling. The plasma frequency is Drude's, unscreened. All electrons are taken to have one mean free path λ, which isn't calculated. Correlations that make electrons heavier are left out."], "structure": {"cell": {"a": 4.712, "c": 6.574}, "sites": [["Mg", "4i", 0, 0.5, 0.2469], ["Zn", "1a", 0, 0, 0], ["Ga", "1b", 0, 0, 0.5], ["Ga", "1c", 0.5, 0.5, 0], ["Ga", "1d", 0.5, 0.5, 0.5]], "relaxed_in": "r²SCAN", "starting_structure": "a calculated one from the Alexandria database"}, "values": {"plasma_frequency_eV": 8.69, "rms_fermi_velocity_1e5_m_per_s": 13.9, "resistivity_times_mean_free_path_1e-16_ohm_m2": 9.53, "lowest_plasma_frequency_eV": 8.56, "highest_plasma_frequency_eV": 8.92, "resistivity_times_mean_free_path_along_best_axis_1e-16_ohm_m2": 9.28, "resistivity_times_mean_free_path_along_worst_axis_1e-16_ohm_m2": 9.66}, "ground_state": {"method": "r²SCAN", "program": "dft", "energy_above_hull_meV_per_atom": 63, "magnetic_order": "none"}, "notes_on_the_results": {"notes": ["The plasma frequency is 8.56 eV in the ab plane and 8.92 along c, with a root mean square of 8.69. On their own k-mesh, these sums have 0.27 states per eV and atom at the Fermi level.", "The resistivity times λ is 9.66 × 10⁻¹⁶ Ω m² in the ab plane and 9.28 along c, with a harmonic mean of 9.53.", "The remaining notes are on the crystal's structure and ground state.", "The crystal's relaxation began in space group Pmma with 16 atoms in the primitive cell, and ended within 0.03 Å of the higher symmetry of space group P4/mmm.", "Started from a learned potential's guess instead, DFT relaxes the crystal into another form, with space group Pmma and 18.22 Å³ per atom, which is 4 meV per atom lower."]}, "run_times": {"this_property": ["r²SCAN single point with band energies, 2 runs (8 atoms, 294 k-points): 9 s (bands at 60 k-points) and 11 s (bands at 144 k-points) on 4 vCPUs (AMD EPYC).", "r²SCAN single point with band energies, 13 runs (8 atoms, 294 k-points): from 6 s (bands at 320 k-points) to 18 s (bands at 1,523 k-points) on 16 vCPUs (AMD EPYC), summing to 2.5 min.", "BoltzTraP2, band interpolation and Boltzmann transport, 5 runs (8 atoms): from 12 s (7 bands, 354 irreducible k-points) to 53 s (8 bands, 2,250 irreducible k-points) on 4 vCPUs (AMD EPYC), summing to 1.9 min.", "BoltzTraP2, band interpolation and Boltzmann transport (8 atoms, 8 bands, 6,090 irreducible k-points): 3.3 min on 32 vCPUs (AMD EPYC).", "Together these used 2.6 vCPU-hours."]}}